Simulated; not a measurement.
{"formula": "GdYCu2O4", "space_group": "P-3m1", "property": "band gap and magnetic moments under pressure", "method": {"name": "r²SCAN, from cells of slightly less and more volume with the shape and atoms relaxed, at 0 K", "program": "dft", "known_error": "In our tests of r²SCAN on nine mostly stiff crystals without moments, the gap's dE/d ln V was on average 1.0 eV from the measured one and its dE/dP 7 meV per GPa, though a soft crystal's error per GPa can be many times that, and those tests say nothing of a magnet's slopes."}, "notes": ["The remaining notes are on the crystal's structure and ground state.", "r²SCAN binds monovalent Cu in oxides too weakly against divalent Cu and the metal, by about 0.1 eV for each Cu atom in our test against measurement. So it makes Cu₂O unstable against CuO and Cu, though the real one is stable.", "The gap in r²SCAN is typically 20 to 30% too narrow, by our tests.", "r²SCAN can choose the wrong magnetic order, or give one to a crystal that really has none."], "caution": "Some of these results are doubtful; see the notes after them.", "values": {"gap_slope_with_pressure_meV_per_GPa": 2.7, "gap_slope_with_log_volume_eV": -0.33, "least_direct_gap_slope_with_log_volume_eV": -0.36, "log_moment_slope_with_log_volume": 0.02, "hydrostatic_bulk_modulus_GPa": 122}, "structure": {"cell": {"a": 3.572, "c": 11.332}, "sites": [["Gd", "1a", 0, 0, 0], ["Y", "1b", 0, 0, 0.5], ["Cu", "2d", "1/3", "2/3", 0.2519], ["O", "2d", "1/3", "2/3", 0.0926], ["O", "2d", "1/3", "2/3", 0.4113]], "relaxed_in": "r²SCAN", "starting_structure": "a calculated one from the Open Quantum Materials Database"}, "ground_state": {"method": "r²SCAN", "program": "dft", "energy_above_hull_meV_per_atom": 23, "band_gap_eV": 2.96, "magnetic_order": "antiferromagnetic"}, "notes_on_the_results": {"notes": ["With 2% less and more volume (steps of 0.02 in ln V), and the shape and atoms relaxed, in the same magnetic order, the pressure changes by +2.54 and −2.34 GPa, which is a bulk modulus of 122 GPa. Each 1% of volume changes a by 0.42% and c by 0.16%.", "The r²SCAN gap changes by +6 meV when squeezed and by −8 meV when stretched, so dE/d ln V is −0.33 eV and dE/dP is 2.7 meV per GPa.", "The least direct gap changes by +4 meV when squeezed and by −11 meV when stretched, so its dE/d ln V is −0.36 eV and its dE/dP is 3.0 meV per GPa. The two sides differ, so that slope is rough.", "The integral of the spin density's size, which is 0.88 μB per atom, changes by −0.05% when squeezed and by +0.04% when stretched, so d ln m/d ln V is 0.02.", "A slope of under 1 eV in the volume is within the method's error, so even its sign is unsure."]}, "run_times": {"this_property": ["r²SCAN relaxation in a fixed cell, 7 runs (32 atoms, 72 k-points, spin-polarised): from 1.8 min (2 steps) to 3.9 min (5 steps) on 16 vCPUs (Intel Xeon), summing to 20 min.", "r²SCAN single point with band energies, 3 runs (32 atoms, 72 k-points, bands at 39 k-points, spin-polarised): 66 s to 1.8 min each on 16 vCPUs (Intel Xeon), summing to 4.6 min.", "Together these used 6.4 vCPU-hours."]}}